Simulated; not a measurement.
{"formula": "Ti2Ir3In2", "space_group": "R-3m", "property": "Mössbauer parameters", "of": {"nucleus": "193Ir"}, "method": {"name": "r²SCAN", "program": "dft", "known_error": "These runs use's own PAW data, which differ from the ground state's."}, "notes": ["Spin–orbit coupling is left out, which can move the gradients at and beside Ir and In. In our tests it moved some heavy elements' by next to nothing, and Bi's in Bi₂Se₃ by over half."], "values": {"sites": {"Ir1": {"isomer_shift_mm_per_s": 0.08, "quadrupole_splitting_mm_per_s": 0.53, "Vzz_1e21_V_per_m2": 3.47, "asymmetry": 0, "Vzz_axis": "along c (towards a neighbouring In)"}, "Ir2": {"isomer_shift_mm_per_s": 0.68, "quadrupole_splitting_mm_per_s": 1.53, "Vzz_1e21_V_per_m2": 9.94, "asymmetry": 0, "Vzz_axis": "along c (along its bonds to In and Ti)"}}, "mean_isomer_shift_mm_per_s": 0.48}, "structure": {"cell": {"a": 4.392, "c": 21.775}, "sites": [["Ti", "6c", 0, 0, 0.3795], ["Ir", "3a", 0, 0, 0], ["Ir", "6c", 0, 0, 0.261], ["In", "6c", 0, 0, 0.1298]], "relaxed_in": "r²SCAN", "starting_structure": "a guess, made by putting other elements into another crystal's structure, and relaxing or resizing it with learned potentials"}, "ground_state": {"method": "r²SCAN", "program": "dft", "energy_above_hull_meV_per_atom": 0, "magnetic_order": "none"}, "notes_on_the_results": {"notes": ["The parameters are for atoms at rest. Velocities are for the γ ray of 73 keV. The splitting has the sign of eQVzz, for the ground level's tabulated quadrupole moment Q of +751 mb (Stone, IAEA, INDC(NDS)-0833, 2021). A site's number counts its element's sites in the structure's order.", "By Löwdin's projections in the DFT code, Ir1's d orbitals hold 8.03 electrons, and dxy + dx²−y² − (dxz + dyz)/2 − dz² is −0.05, with z along the axis of Vzz; Ir2's d orbitals hold 8.09 electrons, and dxy + dx²−y² − (dxz + dyz)/2 − dz² is +0.04, with z along the axis of Vzz. These counts move charge from anions to cations, so they compare only between sites with like neighbours, and to about 0.03 electron. A positive imbalance makes Vzz more positive, but uneven p orbitals, which aren't counted, often outweigh it.", "The isomer shift is against Ir metal, from the density at the nucleus by a straight line that is fitted to the measured shifts of 7 sites. So few sites make the known error itself unsure, and five of them are complex ions, which we calculated in salts of our own choice."]}, "run_times": {"this_property": ["r²SCAN single point with electric field gradients (7 atoms, 4,000 k-points): 39 s on 4 vCPUs (Intel Xeon).", "r²SCAN single point with electric field gradients on a coarser k-mesh as a check (7 atoms, 1,728 k-points): 64 s on 4 vCPUs (Intel Xeon).", "r²SCAN single point (7 atoms, 864 k-points): 18 s on 4 vCPUs (AMD EPYC).", "Together these used 8.1 vCPU-minutes."]}}